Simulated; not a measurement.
{"formula": "Nb4VW3", "space_group": "Pmmm", "property": "magnetic ground state among collinear orders", "method": {"name": "r²SCAN", "program": "dft", "known_error": "On metals of V to Ni other than oxides and halides in our tests, it told rightly whether a magnet has a net moment or is an antiferromagnet in 82 of 96, made strong magnets' net moments 14% too large on average, and gave moments to 13 of 22 that have no magnetic order. Its competing phases and elements may have used any of our builds. Put on one zero, their energies agreed within 0.13 meV per atom in nine of ten, but about one magnetic run in fifty ended in another state."}, "notes": ["The moments are spins alone, and a site's is that within a sphere whose radius is about 0.4 of its atom's shortest bond.", "The values with spin–orbit coupling rest on a further run, with no atom moved and the spins started along c. All the others leave it out.", "Plain r²SCAN's moments in the antiferromagnetic metals that we tested were about right where the measured ones are large, but 1 to 2 μB too high where those are about 2 μB or less. Plain r²SCAN also gives moments, small or large, to many metals that have no magnetic order."], "caution": "Some of these results are doubtful; see the notes after them.", "structure": {"cell": {"a": 3.224, "b": 4.553, "c": 9.104}, "sites": [["Nb", "1a", 0, 0, 0], ["Nb", "1c", 0, 0, 0.5], ["Nb", "2r", 0, 0.5, 0.25], ["V", "1f", 0.5, 0.5, 0], ["W", "1h", 0.5, 0.5, 0.5], ["W", "2s", 0.5, 0, 0.2465]], "relaxed_in": "r²SCAN", "starting_structure": "a calculated one from the Alexandria database"}, "values": {"magnetic_order": "antiferromagnetic", "kind_of_order_is_decided_in_this_method": false, "net_moment_μB_per_formula_unit": 0.0, "site_moments_μB": {"V": [1.43, -1.43]}, "with_spin_orbit": {"sizes_of_spin_moments_μB": {"V": 1.38}}, "without_it_on_the_same_k_points": {"sizes_of_spin_moments_μB": {"V": 1.39}}, "list_of_orders": [{"order": "the ground state's order (spins opposed in all of the V–V pairs at 3.21 Å and none at 4.55 Å)", "energy_meV_per_magnetic_atom": -50}, {"order": "parallel spins (1.1 μB on V)", "energy_meV_per_magnetic_atom": -50}, {"order": "parallel spins", "energy_meV_per_magnetic_atom": -50}, {"order": "spins opposed in none of the V–V pairs at 3.21 Å and all at 4.55 Å", "energy_meV_per_magnetic_atom": -41}, {"order": "no moments", "energy_meV_per_magnetic_atom": 0}]}, "ground_state": {"method": "r²SCAN", "program": "dft", "energy_above_hull_meV_per_atom": 45}, "notes_on_the_results": {"notes": ["By their coarse meshes of k-points, the list's energies can be several meV off.", "The magnetic order is undecided, since the lowest states are too close to rank with confidence. One of them has a net moment of 1.3 μB per formula unit, and the values are for another. Spins are opposed in all of the V–V pairs at 3.22 Å and in none at 4.55 Å. The spins form alternating (100) layers, 3.2 Å apart.", "This is the lowest state found from 14 collinear starts. The list's distances and energies, per V, are from rougher runs with fewer k-points, on the structure relaxed from parallel spins. With the two compared states relaxed and with the full k-points, this state lies 8.9 meV per V below parallel spins. The list leaves out further states, from −22 up.", "By our own fit to the orders' energies, the couplings compete. So a non-collinear order, which this search leaves out, may be lower."]}}